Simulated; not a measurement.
{"formula": "MoS2", "space_group": "R3m", "property": "a dopant's or impurity's charge states, levels and formation energy", "of": {"defect": "Te on S's site", "site": ["S", "3a", 0, 0, 0.417]}, "series": ["Guests on S's site in MoS2 (R3m)", "Te on S's site in different crystals"], "results": {"r²SCAN+rVV10": {"method": {"name": "r²SCAN+rVV10 supercell at one k-point, searched from several starting structures in PBEsol, corrected for its size, and set against HSE06's band edges, with the energies of the states that are stable or nearly so from a larger supercell of 96 atoms at four k-points", "program": "VASP 6.6.1 for the supercells and the alignment of the band edges, and our DFT code for the host's permittivities, gap in HSE06 and competing phases, with our own scripts for the search, the relaxations and the size correction", "known_error": "As it's run here, against 16 measured levels of s and p elements on a site (12 in Si or Ge), this method was 0.09 eV off on average, or 7% of the gap (34% at worst), where guessing mid-gap is 31% off. That passed our mark. It gave no value for 2 more. The tests of the method as it's run here weren't blind: the calculation, and our rules for which values count, were refined after results on those cases had been seen, though nothing was fitted to them. Formation energies were checked only for 8 interstitial 3d metals in Si, and were 0.43 eV (16%) from measured ones on average, and mostly too low.", "formation_energies": "They are VASP's, all shifted by under 0.01 eV, which is our DFT code's difference from it on single points at a charge of 0, each with its own elements. That is because VASP's PAW files here are lighter."}, "values": {"host_band_gap_in_HSE06_eV": 1.43, "stable_charges": [0], "transition_levels": [], "formation_energy_with_fermi_level_at_valence_band_top_eV": {"0": 0.22}, "formation_energy_with_fermi_level_in_mid_gap_eV": 0.22, "growth_for_these_energies": {"favours_the_defect": "most", "chemical_potentials_from_elements_at_0_K_eV": {"Te": -0.35, "S": -1.38}, "in_equilibrium_with": ["solid MoTe₂ from the Materials Project"]}}, "bader_charges": {"method": "Bader's partition of r²SCAN+rVV10's density in our DFT code, on VASP's structures and spins, in units of e. They are usually much smaller than formal charges.", "by_the_cell's_charge": {"0": {"guest": -0.05, "atom_that_it_replaces": -0.66, "nearest_neighbours": [{"element": "Mo", "count": 3, "mean_charge": 1.21, "in_the_perfect_crystal": 1.33}, {"element": "S", "count": 9, "mean_charge": -0.68, "in_the_perfect_crystal": -0.66}]}}}, "second_code": {"method": "Our DFT code repeated the stable states in r²SCAN+rVV10 as single points on VASP's structures and spins, with its own PAW files and its own energies of the elements. It then searched each for a lower electronic state, with the spin free and the atoms held. The structures, the band edges, any change in a larger supercell and any hydrogen-like estimate are taken from the first calculation, so those aren't checked.", "formation_energy_from_the_elements_in_mid_gap": {"VASP_eV": 1.25, "dft_eV": 1.25, "difference_as_percent": 0.1}, "search_by_charge": {"0": "It found no state more than 0.05 eV lower."}}}, "HSE06": {"method": {"name": "HSE06 supercell at one k-point, with the atoms relaxed from where r²SCAN+rVV10 left them after a search in PBEsol, and corrected for its size, with r²SCAN+rVV10's changes of energy in a larger supercell of 96 atoms at four k-points", "program": "Our DFT code, after the semilocal runs in VASP 6.6.1, with our own scripts for the search, the relaxations and the size correction", "known_error": "As it's run here, against 18 measured levels of s and p elements on a site (13 in Si or Ge), this method was 0.08 eV off on average, or 9% of the gap (36% at worst), and mostly too high, where guessing mid-gap is 32% off. That passed our mark. The tests of the method as it's run here weren't blind: the calculation, and our rules for which values count, were refined after results on those cases had been seen, though nothing was fitted to them."}, "values": {"host_band_gap_eV": 1.3, "stable_charges": [0], "transition_levels": []}}, "DD-RSH-CAM": {"method": {"name": "DD-RSH-CAM supercell at one k-point, with the atoms relaxed from where r²SCAN+rVV10 left them after a search in PBEsol, and corrected for its size, with r²SCAN+rVV10's changes of energy in a larger supercell of 96 atoms at four k-points", "program": "Our DFT code, after the semilocal runs in VASP 6.6.1, with our own scripts for the search, the relaxations and the size correction", "known_error": "As it's run here, against 16 measured levels of s and p elements on a site (13 in Si or Ge), this method was 0.10 eV off on average, or 10% of the gap (42% at worst), and mostly too high, where guessing mid-gap is 31% off. That passed our mark. It gave no value for 2 more. The tests of the method as it's run here weren't blind: the calculation, and our rules for which values count, were refined after results on those cases had been seen, though nothing was fitted to them."}, "values": {"host_band_gap_eV": 1.32, "stable_charges": [0], "transition_levels": []}}}, "agreement": "The functionals r²SCAN+rVV10, HSE06 and DD-RSH-CAM agree that this defect stays neutral, with no donor or acceptor level. These results aren't independent: the hybrids start from r²SCAN+rVV10's structures and spins, or from each other's, and try no other charge, and r²SCAN+rVV10 takes HSE06's band edges.", "formation_energy_from_the_elements_in_mid_gap": {"about": "The guest comes from its element at 0 K, and any atom that it replaces returns to its own, so no compound limits their chemical potentials. The Fermi level is in the middle of HSE06's gap, and each method has its own lowest charge there. The elements have r²SCAN's structures and magnetic orders in each method, but for weak moments and moves worth under 0.05 eV, and any change that r²SCAN found in a larger supercell is added in each. Unless it's noted otherwise, the r²SCAN and rev-vdW-DF2 values are VASP's, shifted by our DFT code's difference from it on single points in r²SCAN. The HSE06 value comes from the same code and supercells as its levels, with no dispersion forces. The rev-vdW-DF2 value comes from single points in VASP on r²SCAN's structures and spins, at each charge within 0.5 eV of the lowest in r²SCAN. HSE06's and rev-vdW-DF2's formation energies haven't been checked against measurements.", "r²SCAN+rVV10": {"program": "VASP, shifted towards our DFT code", "charge": 0, "energy_eV": 1.25}, "HSE06": {"program": "our DFT code", "charge": 0, "energy_eV": 1.13, "by_charge_with_fermi_level_at_valence_band_top_eV": {"0": 1.13}}, "rev-vdW-DF2": {"program": "VASP, shifted towards our DFT code", "charge": 0, "energy_eV": 1.2}, "agreement": {"on_the_sign": "they agree", "spread_eV": 0.12, "spread_as_percent_of_the_mean_size": 10}}, "explaining_quantities": {"about": "These are for the first supercell, and the charges that came out stable, except those whose energy is only an estimate. Each functional relaxes from the last one's structure, and stops once it's predicted to gain under 8 meV more (16 in r²SCAN, after its first step), so distances may be a few hundredths of an Å off its own minimum, or still the last one's. One k-point can split bonds that should be equal, by as much as 6% for a soft centre in a narrow gap, and so a splitting of that size doesn't show a real distortion. A guest's move off its site may be false too. Orbitals are Kohn–Sham ones at the supercell's one k-point, which misses the band edges, and count from that functional's own valence-band top with no correction for the cell's charge, so they aren't transition levels. The nearest atoms needn't all be bonded.", "host_band_edges_on_r²SCAN+rVV10's_structure_with_the_mean_potentials_aligned": {"r²SCAN+rVV10": {"valence_band_top_eV": 0.0, "conduction_band_bottom_eV": 1.03}, "HSE06": {"valence_band_top_eV": -0.29, "conduction_band_bottom_eV": 1.14}}, "host_static_permittivity_in_r²SCAN_principal_values": [5.9, 14.9, 14.9], "r²SCAN+rVV10": {"moments_and_shares": "within VASP's atomic spheres", "nearest_atoms_of_the_replaced_atom_Å": {"Mo": [2.4, 2.4, 2.4]}, "by_charge": {"0": {"no_atom_moved_in_this_functional": true, "nearest_atoms_Å": {"Mo": [2.7, 2.7, 2.7], "S": [3.23, 3.23, 3.24, 3.24, 3.24, 3.24, 3.27, 3.27, 3.27]}, "guest_off_its_site_Å": 0.4, "largest_move_of_a_host_atom_Å": 0.08, "the_cell's_moment_μB": 0, "highest_filled_orbital": {"eV": -0.51, "percent_on_the_guest": 2}, "lowest_empty_orbital": {"eV": 1.09, "percent_on_the_guest": 1}}}}, "HSE06": {"moments_and_shares": "Hirshfeld's and Voronoi's, in our DFT code", "nearest_atoms_of_the_replaced_atom_Å": {"Mo": [2.39, 2.39, 2.39]}, "by_charge": {"0": {"no_atom_moved_in_this_functional": true, "nearest_atoms_Å": {"Mo": [2.68, 2.68, 2.68], "S": [3.23, 3.23, 3.24, 3.24, 3.24, 3.24, 3.3, 3.31, 3.31]}, "guest_off_its_site_Å": 0.4, "largest_move_of_a_host_atom_Å": 0.08, "the_cell's_moment_μB": 0, "highest_filled_orbital": {"eV": -0.58, "percent_on_the_guest": 2}, "lowest_empty_orbital": {"eV": 1.54, "percent_on_the_guest": 1}}}}, "DD-RSH-CAM": {"moments_and_shares": "Hirshfeld's and Voronoi's, in our DFT code", "nearest_atoms_of_the_replaced_atom_Å": {"Mo": [2.39, 2.39, 2.39]}, "by_charge": {"0": {"no_atom_moved_in_this_functional": true, "nearest_atoms_Å": {"Mo": [2.68, 2.68, 2.68], "S": [3.23, 3.23, 3.24, 3.24, 3.24, 3.24, 3.3, 3.31, 3.31]}, "guest_off_its_site_Å": 0.4, "largest_move_of_a_host_atom_Å": 0.08, "the_cell's_moment_μB": 0, "highest_filled_orbital": {"eV": -0.57, "percent_on_the_guest": 2}, "lowest_empty_orbital": {"eV": 1.55, "percent_on_the_guest": 2}}}}}, "structure": {"host": {"relaxed_in": "r²SCAN+rVV10", "relaxed_by": "our DFT code", "cell": {"a": 3.175, "c": 18.585}, "sites": [["Mo", "3a", 0, 0, 0], ["S", "3a", 0, 0, 0.2497], ["S", "3a", 0, 0, 0.417]], "starting_structure": "a measured one from the Crystallography Open Database"}, "defect_in_r²SCAN+rVV10": {"supercell_vectors_Å": [[6.351, -3.667, -6.195], [0.0, 7.333, -6.195], [6.351, 3.667, 6.195]], "the_16_nearest_atoms_from_the_guest_by_charge_Å": {"0": [["Mo", 0.0, -1.88, -1.93], ["Mo", -1.63, 0.94, -1.93], ["Mo", 1.63, 0.94, -1.93], ["S", -3.21, 0.01, -0.39], ["S", 3.21, 0.01, -0.39], ["S", 1.6, -2.78, -0.39], ["S", -1.6, -2.78, -0.39], ["S", -1.61, 2.78, -0.39], ["S", 1.61, 2.78, -0.39], ["S", 0.0, -1.85, 2.7], ["S", -1.61, 0.93, 2.7], ["S", 1.61, 0.93, 2.7], ["S", 0.0, 0.0, -3.42], ["Mo", -3.17, -1.83, -1.94], ["Mo", 3.17, -1.83, -1.94], ["Mo", 0.0, 3.67, -1.94]]}}}, "notes": {"on all the methods": ["Charges from +2 to −2 were calculated, in a supercell of 48 atoms whose images lie 9.6 Å apart. There, at one mean-value k-point, away from Γ, VASP relaxed 36 defect structures with PBEsol, and then, with r²SCAN+rVV10, the best at each charge that the defect held. A relaxation stops, often at its first step in the second functional, once it is predicted to gain under 4 meV more in the first or 8 meV in the second (16 after its first step), and that gain is counted. One that runs out of steps may have up to 50 meV left. The size correction (after Kumagai and Oba) uses a static permittivity of 5.9 to 14.9 by axis. That correction takes the crystal as uniform, and served for the search's comparisons of sites, structures and spins in PBEsol and r²SCAN+rVV10, and for relaxation energies. For the formation energies and levels it was then replaced, in each functional and supercell, by a like correction for a Gaussian charge in a stack of dielectric slabs, one for each layer, with 0.7 Å of vacuum between them and the same overall permittivities. That includes a dipole across the nearest gap between layers, whose size was matched to the far atoms' potentials. None of the tests against measurements used the slabs. Of the structures in PBEsol, 4 began from random distortions on the reported site, at a charge of 0. Where PBEsol left other forms near the best there, the lowest few were relaxed in r²SCAN+rVV10 too. That stage found no clearly lower state that is counted. Each of two sites of S had its own search through the charges. The numbers here are for the site S2, on which the defect costs least in r²SCAN+rVV10, to within 0.1 eV, in mid-gap.", "Each layer's mean position in its plane was held, since in a supercell one defect can make whole layers slide, as it couldn't in a large crystal.", "The levels on the other site are only for information, and are from r²SCAN+rVV10's energies in the first supercell, counted from HSE06's valence-band top. On S1 it costs 0.02 eV more in mid-gap, and has no level in the gap.", "An electron that might trap itself beside it wasn't sought.", "Only the nearest neighbours are listed, so longer bonds may be left out.", "An element's sites are numbered in the order in which the structure lists them.", "Every value leaves out spin–orbit coupling, which in r²SCAN+rVV10 narrows the host's gap by 0.03 eV (3%).", "The host was relaxed with its symmetry kept. On a coarser k-mesh that both codes took, VASP's gap with the supercell's PAW files differs from our DFT code's in HSE06 by +0.014 eV (+1.0%), and in DD-RSH-CAM by +0.005 eV (+0.4%).", "DD-RSH-CAM's share of exact exchange comes from the electronic permittivity in r²SCAN, and wasn't made self-consistent. Fitted to the screening in the random-phase approximation on r²SCAN's bands, its inverse range is 1.39 Å⁻¹.", "The search can still miss a lower structure. In 91 settled defects of a random sample, twelve further random starting structures at each charge that they held lowered the least energy at some Fermi level by over 0.1 eV in 11, in r²SCAN's first supercell. The median of those falls was 0.4 eV (17% of the gap), and the largest 1.9 eV. Counting unstable charges too, 27 of 424 states fell by over 0.1 eV. This record's values include no such further random structures.", "To scale any error here, 0.1 eV is 7% of this crystal's gap in HSE06. The tests and other runs of ours that the methods' notes cite mostly used earlier builds of the programs."], "on r²SCAN+rVV10": ["Aligned by the mean electrostatic potential, HSE06's valence-band top lies 0.29 eV below r²SCAN+rVV10's, and its conduction-band bottom 0.11 eV above r²SCAN+rVV10's, whose gap is 1.03 eV with the supercell's settings. Unless it is said below, a deep level stays put while those edges move, so its depth changes by that edge's shift.", "With r²SCAN+rVV10, VASP also relaxed the states that are stable or nearly so in a larger supercell, of 96 atoms whose images lie 12.7 Å apart, and corrected them likewise. That changed their energies by −0.02 eV at 0. In that cell they and the perfect crystal were last relaxed with four k-points in place of one, which by itself changed their energies by up to 0.01 eV. The results include those changes, while the structures are the first cell's. Any other charge takes the change of the nearest one that was repeated. Counting from the valence-band top, the first cell alone gave no level in the gap.", "The defect is neutral at every Fermi level, with no level in the gap.", "At a charge of 0, it has 3 Mo at 2.70 Å and 9 S at 3.23 to 3.27 Å, where S had 3 Mo at 2.40 Å and 6 S at 3.18 Å, and lies 0.4 Å off the site.", "The supercell's shape and volume were held, and the strain around this Te reaches its images, so the formation energies may be too high or too low.", "The chemical potentials rest on energies at 0 K in r²SCAN+rVV10, by our DFT code, of the elements, the host and any competing phases, each relaxed within its symmetry and searched for lower magnetic states in small cells. Those phases were picked from lists of known and predicted crystals by earlier calculations and learned potentials' estimates, so one may have been missed. Unmeasured cells that seem to be only the host with a little of the guest weren't counted.", "The formation energy depends only on the difference between the two chemical potentials, and other pairs may give the same."], "on HSE06": ["Our DFT code then relaxed the perfect cell and one of the defect's structures in HSE06, on the same lattice but without dispersion forces. The perfect cell's atoms moved by up to 0.02 Å, which gained 0.12 eV, and the defect's structures were given the same moves beforehand. The valence-band top and the gap of 1.30 eV are HSE06's by our DFT code for the crystal's own cell, whose atoms were relaxed likewise, but on a k-mesh and with its symmetry kept. That narrowed the gap by 0.13 eV.", "At each structure's end our DFT code searched for a lower electronic state, with the net spin free. The atoms were held in that search, so it can miss a state that is lower only once they have moved. For the states that count it found none more than 0.03 eV lower.", "With r²SCAN+rVV10, VASP also relaxed the states that are stable or nearly so in a larger supercell, of 96 atoms whose images lie 12.7 Å apart, and corrected them likewise. That changed their energies by −0.02 eV at 0. In that cell they and the perfect crystal were last relaxed with four k-points in place of one, which by itself changed their energies by up to 0.01 eV. HSE06 wasn't run in that cell, and its energies at those charges are given the same changes. Any other charge takes the change of the nearest one that was repeated.", "The defect is neutral at every Fermi level, with no level found in the gap. No positive state was found to be stable in the gap. No negative state was found to be stable in the gap.", "Counting from the valence-band top, the study from r²SCAN+rVV10's energies, in HSE06's gap of 1.43 eV on r²SCAN's structure, has no level in the gap.", "At a charge of 0, it has 3 Mo at 2.68 Å and 6 S at 3.24 Å, where S had 3 Mo at 2.39 Å and 6 S at 3.18 Å, and lies 0.4 Å off the site.", "The defect's own relaxation in HSE06 gained 0.00 eV at 0."], "on DD-RSH-CAM": ["Our DFT code then relaxed the perfect cell and one of the defect's structures in DD-RSH-CAM, on the same lattice but without dispersion forces. The perfect cell's atoms moved by up to 0.02 Å, which gained 0.13 eV, and the defect's structures were given the same moves beforehand. The valence-band top and the gap of 1.32 eV are DD-RSH-CAM's by our DFT code for the crystal's own cell, whose atoms were relaxed likewise, but on a k-mesh and with its symmetry kept. That narrowed the gap by 0.13 eV. DD-RSH-CAM's share of exact exchange falls from 100% at short range to 8% at long range, which is the inverse of the crystal's electronic permittivity, and is half way between at 0.3 Å. Where a band edge is made of d levels whose shell isn't full, DD-RSH-CAM's gap can be far too wide: by 1 to 3 eV in the monoxides from MnO to NiO (Liu et al., 2020, J. Phys.: Condens. Matter 32, 015502). In our tests it is 0.7 eV too wide in TiO₂, whose shell is empty, and in LiCoO₂, whose cobalt has no moment, it is 6.5 eV where HSE06 gives 4.2.", "At each structure's end our DFT code searched for a lower electronic state, with the net spin free. The atoms were held in that search, so it can miss a state that is lower only once they have moved. For the states that count it found none more than 0.03 eV lower.", "With r²SCAN+rVV10, VASP also relaxed the states that are stable or nearly so in a larger supercell, of 96 atoms whose images lie 12.7 Å apart, and corrected them likewise. That changed their energies by −0.02 eV at 0. In that cell they and the perfect crystal were last relaxed with four k-points in place of one, which by itself changed their energies by up to 0.01 eV. DD-RSH-CAM wasn't run in that cell, and its energies at those charges are given the same changes. Any other charge takes the change of the nearest one that was repeated.", "The defect is neutral at every Fermi level, with no level found in the gap. No positive state was found to be stable in the gap. No negative state was found to be stable in the gap.", "Counting from the valence-band top, the study from r²SCAN+rVV10's energies, in HSE06's gap of 1.4 eV, has no level in the gap.", "At a charge of 0, it has 3 Mo at 2.68 Å and 6 S at 3.24 Å, where S had 3 Mo at 2.39 Å and 6 S at 3.18 Å, and lies 0.4 Å off the site.", "The defect's own relaxation in DD-RSH-CAM gained 0.00 eV at 0."]}, "run_times": ["HSE06 single point, with a search for lower states, in our DFT code (48 atoms): 139 s on 8 vCPUs (AMD EPYC).", "HSE06 relaxation, with a search for lower states, in our DFT code, 2 runs (48 atoms): 68 to 245 s each on 8 vCPUs (AMD EPYC).", "HSE06 band edges of the host in our DFT code (3 atoms): 7 s on 16 vCPUs (AMD EPYC).", "HSE06 relaxation of the host's own cell in our DFT code (3 atoms): 12 s on 8 vCPUs (AMD EPYC).", "HSE06 band edges of the host in our DFT code (3 atoms): 26 s on 8 vCPUs (Intel Xeon).", "DD-RSH-CAM single point, with a search for lower states, in our DFT code (48 atoms): 165 s on 8 vCPUs (AMD EPYC).", "DD-RSH-CAM relaxation, with a search for lower states, in our DFT code, 2 runs (48 atoms): 103 to 230 s each on 8 vCPUs (AMD EPYC).", "DD-RSH-CAM band edges of the host in our DFT code (3 atoms): 7 s on 16 vCPUs (AMD EPYC).", "DD-RSH-CAM relaxation of the host's own cell in our DFT code (3 atoms): 15 s on 8 vCPUs (Intel Xeon).", "DD-RSH-CAM band edges of the host in our DFT code (3 atoms): 17 s on 8 vCPUs (Intel Xeon).", "HSE06 single point of a reference in our DFT code, 2 runs (3 to 32 atoms): 22 to 44 s each on 8 vCPUs (AMD EPYC).", "r²SCAN+rVV10 single point, with a search for lower states, in our DFT code, 2 runs (48 atoms): 62 to 67 s each on 8 vCPUs (AMD EPYC).", "r²SCAN+rVV10 single point of a reference in our DFT code, 2 runs (3 to 32 atoms): 9 to 18 s each on 8 vCPUs (Intel Xeon)."]}